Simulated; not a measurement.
{"formula": "ScPd5Pt6", "space_group": "Immm", "property": "plasma frequency and Fermi velocity", "method": {"name": "r²SCAN", "program": "The DFT code and BoltzTraP2 26.3.1", "known_error": "In our tests on 28 metals, its plasma frequencies missed the measured ones by 13% in the median and were mostly too high, most of all in the magnets Fe and FeSn, at 1.7 and 2.6 times the measured."}, "notes": ["BoltzTraP2 interpolated the bands from 11197 irreducible k-points. The sums over the Fermi surface are at 300 K, without spin–orbit coupling. The plasma frequency is Drude's, unscreened. All electrons are taken to have one mean free path λ, which isn't calculated. Correlations that make electrons heavier are left out."], "caution": "Some of these results are doubtful; see the notes after them.", "values": {"plasma_frequency_eV": 4.08, "rms_fermi_velocity_1e5_m_per_s": 2.85, "resistivity_times_mean_free_path_1e-16_ohm_m2": 10.0, "lowest_plasma_frequency_eV": 3.81, "highest_plasma_frequency_eV": 4.38, "resistivity_times_mean_free_path_along_best_axis_1e-16_ohm_m2": 8.8, "resistivity_times_mean_free_path_along_worst_axis_1e-16_ohm_m2": 11.0}, "structure": {"cell": {"a": 3.912, "b": 7.979, "c": 11.77}, "sites": [["Sc", "2a", 0, 0, 0], ["Pd", "2d", 0.5, 0, 0.5], ["Pd", "4i", 0, 0, 0.3345], ["Pd", "4j", 0.5, 0, 0.165], ["Pt", "4h", 0, 0.2508, 0.5], ["Pt", "8l", 0, 0.2496, 0.1665]], "relaxed_in": "r²SCAN", "starting_structure": "a calculated one from the Alexandria database"}, "ground_state": {"method": "r²SCAN", "program": "dft", "energy_above_hull_meV_per_atom": 24, "magnetic_order": "none"}, "notes_on_the_results": {"notes": ["The plasma frequency is 4.38 eV along a, 4.03 along c and 3.81 along b, with a root mean square of 4.08. On their own k-mesh, these sums have 1.20 states per eV and atom at the Fermi level.", "The resistivity times λ is 8.80 × 10⁻¹⁶ Ω m² along a, 10.5 along c and 11.0 along b, with a harmonic mean of 10.0.", "These figures aren't quite converged: between the two densest k-meshes that were used, the lowest, the middle and the highest plasma frequency differ by 0.09, 0.14 and 0.14 eV, and their root mean square by 3%."]}, "run_times": {"this_property": ["r²SCAN single point with band energies, 29 runs (12 atoms, 288 k-points): from 11 s (bands at 192 k-points) to 2.1 min (bands at 758 k-points) on 16 vCPUs, summing to 28 min.", "BoltzTraP2, band interpolation and Boltzmann transport, 4 runs (12 atoms, 11 bands): from 4 s (76 irreducible k-points) to 13 s (1,319 irreducible k-points) on 4 vCPUs (AMD EPYC), summing to 28 s.", "BoltzTraP2, band interpolation and Boltzmann transport, 2 runs (12 atoms, 11 bands): 51 s (3,789 irreducible k-points) and 6.8 min (11,197 irreducible k-points) on 32 vCPUs.", "Together these used 12 vCPU-hours."]}}